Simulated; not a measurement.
{"formula": "Cs3K2NaI6", "space_group": "C2/m", "property": "relaxed structure and formation energy", "method": {"name": "r²SCAN+rVV10", "program": "our DFT code"}, "notes": ["A learned potential took the relaxation's first steps, and DFT finished it. No distortion of lower symmetry was looked for, except any that an order of spins or orbitals brings, so the crystal may be unstable against one.", "The values with spin–orbit coupling rest on a further run, with no atom moved. All the others leave it out. In our tests on six compounds, our DFT code and VASP differed by 0.01 eV per atom on average in the coupling's effect on the formation energy.", "The hull is built from a list of measured and predicted phases of these elements, in the same method. Most of those were relaxed by a learned potential and then loosely by DFT, which in a few left the potential's cell as it was.", "A label such as Cs1 counts that element's sites, in the structure's order.", "The formation energy is relative to bcc Cs, bcc K, bcc Na and solid I₂.", "Our list of phases has no other structure of this formula, so none was compared.", "The gap of a halide in r²SCAN+rVV10 is typically 25 to 35% too narrow, by our tests.", "With spin–orbit coupling a gap in r²SCAN+rVV10 is usually too narrow, so it needn't be nearer the real one than the gap without."], "structure": {"cell": {"a": 8.775, "b": 15.162, "c": 9.009, "beta": 108.94}, "sites": [["Cs", "2a", 0, 0, 0], ["Cs", "4g", 0, 0.3272, 0], ["K", "4h", 0, 0.165, 0.5], ["Na", "2d", 0, 0.5, 0.5], ["I", "4i", 0.2552, 0, 0.7209], ["I", "8j", 0.2297, 0.3409, 0.7132]], "relaxed_in": "r²SCAN+rVV10", "before_relaxation": {"source": "a calculated one from the Alexandria database", "space_group": "C2/m", "cell": {"a": 9.023, "b": 15.624, "c": 9.118, "beta": 109.36}, "sites": [["Cs", "2a", 0, 0, 0], ["Cs", "4g", 0, 0.3296, 0], ["K", "4h", 0, 0.1659, 0.5], ["Na", "2d", 0, 0.5, 0.5], ["I", "4i", 0.2547, 0, 0.7199], ["I", "8j", 0.2316, 0.3405, 0.7167]]}}, "values": {"formation_energy_eV_per_atom": -1.671, "energy_above_hull_meV_per_atom": 40, "cohesive_energy_eV_per_atom": 2.84, "band_gap_eV": 4.3, "gap_is_direct": true, "least_direct_gap_eV": 4.3, "density_g_per_cm3": 3.69, "volume_Å3_per_atom": 47.24, "magnetic_order": "none", "formation_energy_with_spin_orbit_eV_per_atom": -1.658, "band_gap_with_spin_orbit_eV": 4.0, "least_direct_gap_with_spin_orbit_eV": 4.0, "dimensions_of_bonding": 3, "is_polar": false, "nearest_neighbours_Å": {"Na–I": 3.33, "K–I": 3.5, "Cs–I": 3.76}, "neighbours": {"Cs1": "6 I (4 at 3.76 and 2 at 3.87 Å) [CsI₆ octahedron, angles 80 to 100°]", "Cs2": "6 I (2 at 3.76, 2 at 3.78 and 2 at 3.85 Å) [CsI₆ octahedron, angles 80 to 98°]", "K": "6 I (2 at 3.50 and 4 at 3.51 Å) [KI₆ octahedron, angles 81 to 95°]", "Na": "6 I (4 at 3.33 and 2 at 3.37 Å) [NaI₆ octahedron, angles 87 to 93°]", "I1": "1 Na at 3.37 Å, 2 K at 3.51 Å and 3 Cs (2 at 3.78 and 1 at 3.87 Å)", "I2": "1 Na at 3.33 Å, 2 K at 3.50 and 3.51 Å and 3 Cs (2 at 3.76 and 1 at 3.85 Å)"}, "lowest_mixture_of_other_formulas": [{"formula": "CsI", "space_group": "Pm-3m", "share_of_atoms": 0.5, "formation_energy_eV_per_atom": -1.802, "structure_is_from": "the Materials Project"}, {"formula": "KI", "space_group": "Fm-3m", "share_of_atoms": 0.333, "formation_energy_eV_per_atom": -1.693, "structure_is_from": "the Materials Project"}, {"formula": "NaI", "space_group": "Fm-3m", "share_of_atoms": 0.167, "formation_energy_eV_per_atom": -1.472, "structure_is_from": "the Materials Project"}], "energy_above_that_mixture_meV_per_atom": 40}, "notes_on_the_results": {"notes": ["No moments survive from a start with parallel spins.", "The band gap is direct, at Γ."], "on_the_method": {"known_error": "On compounds with a large volume per atom in our tests, it missed measured formation enthalpies by 0.06 eV per atom and volumes by 1.7% on average. Its competing phases and elements may have used any of our builds. Put on one zero, their energies agreed within 0.13 meV per atom in nine of ten, but about one magnetic run in fifty ended in another state."}}, "run_times": {"relaxation_and_ground_state": ["The learned potential PET-MAD, first guess at the structure, which DFT may not use (12 atoms): 10 s on 4 vCPUs (AMD EPYC).", "Our DFT code, r²SCAN+rVV10 single point (12 atoms, 3×3×3 k-mesh, spin-polarised): 6 s on 16 vCPUs (Intel Xeon).", "Our DFT code, r²SCAN+rVV10 single point (12 atoms, 16 k-points): 22 s on 4 vCPUs (Intel Xeon).", "Our DFT code, r²SCAN+rVV10 relaxation, 2 runs (12 atoms): 15 s (3×3×3 k-mesh, 5 steps) and 20 s (84 k-points, 2 steps) on 16 vCPUs (Intel Xeon).", "Our DFT code, r²SCAN+rVV10 single point with band energies (12 atoms, 3×3×3 k-mesh, bands at 51 k-points): 24 s on 16 vCPUs (Intel Xeon).", "Our DFT code, r²SCAN+rVV10 single point with band energies (12 atoms, 3×3×3 k-mesh, bands at 5 k-points): 24 s on 4 vCPUs (Intel Xeon).", "Our DFT code, r²SCAN+rVV10+SOC single point with band energies, 2 runs (12 atoms, 16 k-points): 12 s (bands at 9 k-points) and 35 s (with a search for the band edges over many further k-points) on 16 vCPUs (Intel Xeon).", "Together these used 34 vCPU-minutes."]}}